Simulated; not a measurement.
{"title": "The residual resistivity of NiAl (CsCl type) with Nb on sites of Al, 11.8 for each 100 of all its sites, which is 24% of its Al sites", "composition, at.%": {"Ni": 50.0, "Al": 38.2, "Nb": 11.8}, "the perfect crystal": "NiAl (CsCl type), Pm-3m (221)", "series": ["The residual resistivity of NiAl (CsCl type) with Nb on sites of Al", "The residual resistivity of NiAl (CsCl type) with defects, about 12 for each 100 of all the crystal's sites", "The residual resistivity of aluminides with Nb on sites of Al, about 12 for each 100 of all the crystal's sites"], "method": "The Kubo–Greenwood formula, summed by our own script on the levels and velocities of plane-wave PAW DFT in VASP 6.6.1, in PBEsol, r²SCAN and LDA, all on structures that PBEsol relaxed at 400 eV on 2×2×2 k-points. Each method has one self-consistent run on each cell, on 8 other inequivalent k-points, at 400 eV, with a Gaussian smearing of 0.1 eV and the PBE PAW datasets Al, Ni and Nb_pv. The moments are collinear and began parallel, but were free to turn over, and no other magnetic order was tried. Each spin's resistivity is fitted alone, and the two are combined in parallel, as if no spin flipped. PBEsol comes first, since r²SCAN tends to overestimate metals' moments. Since weak moments are easily lost, each run's charge first settled without spin, and moments of 0.4 μB on each Ni then had 20 steps of plain mixing, before Pulay's. The atoms' relaxation lacked that care, and may have had smaller moments or none. The perfect crystal was run without spin. A periodic cell conducts perfectly by itself, so each one's conductivity, as a mean over directions, was summed with an added scattering rate η of 0.1 to 0.5 eV (a Lorentzian's half width), and fitted to 1/(ρ + aη) + cη. The result is the cells' mean ρ, and the extrapolation is our own. The atoms are at rest, so it leaves out phonons, as well as grain boundaries, surfaces, spin–orbit coupling and localisation beyond the cell.", "structures found by": "Three supercells of different shapes each had 106 Ni and 106 Al sites. In each, 25 random Al atoms were replaced by Nb. Each cell was shaken and relaxed on the learned potential PET-MAD, and PBEsol then relaxed its atoms and its cell. The disorder is frozen in, and wasn't annealed. We didn't calculate whether the crystal would hold so much, or would hold it in this form, so a real film may instead have other defects, clusters or a second phase.", "our tests": "We compared about 680 of our results with about 3 defects for each 100 sites, in PBEsol, with the dilute limit by another method and program, which they needn't match exactly. In hosts with ample carriers, about 530 defects with no spin gave a median of 0.99 times that limit, with four fifths between 0.78 and 1.22 times, and all between 0.3 and 2.5. Another 70 weak scatterers, whose limit is under 5 µΩ·cm, gave 0.8 to 2.3 times, and 34 that were run with spin 0.2 to 1.9. In semimetals and other hosts with few carriers, 46 gave 0.1 to 3.3 times. That leaves out the cases that we call unresolved and ten whose guests lay in another place, and no larger amount was compared. The functionals share these errors, so their spread is no bound on them.", "lab check": "This method narrowly passed its lab check on crystals. r²SCAN (or PBEsol, for three with moments) was off by a factor of 1.32 on average, where our limit for passing is 1.35, against the measured residual resistivities of 21 crystals with 2 to 26% of vacancies or solutes. It gave 0.6 to 1.3 times the measured value, but 3.5 times for one nitride whose perfect crystal is unstable. It put in the right order all ten pairs that differ only in amount, and whose measured values differ by over 20%. None had interstitials or exchanged atoms, and none was of NiAl, TiN, Ru, Mo, Rh or Ir.", "doubts": ["Its moments began parallel, and its electrons' spins never flip. Unaligned moments or spin–orbit coupling could raise the value. r²SCAN tends to overestimate metals' moments."], "results": {"PBEsol": {"the residual resistivity, in µΩ·cm": 114, "the same from each cell alone, µΩ·cm": [114, 111, 116], "the same from η of 0.2 to 0.6 eV, µΩ·cm": 114, "the same for each spin alone, along the starting moments and against them, as a mean over the cells with spin, µΩ·cm": [230, 230], "the same for the perfect crystal, which should give zero, µΩ·cm": 0.3, "states at the Fermi level, per eV and atom": 0.6, "the perfect crystal's states there": 0.39, "mean and largest size of an atom's moment, μB": [0.0, 0.08], "each cell's net moment and the sum of its atoms' moments' sizes, μB": [[0.0, 0.0], [0.0, 0.0], [0.2, 0.2]]}, "r²SCAN": {"the residual resistivity, in µΩ·cm": 114, "the same from each cell alone, µΩ·cm": [114, 112, 117], "the same from η of 0.2 to 0.6 eV, µΩ·cm": 115, "the same for each spin alone, along the starting moments and against them, as a mean over the cells with spin, µΩ·cm": [230, 220], "the same for the perfect crystal, which should give zero, µΩ·cm": 0.3, "states at the Fermi level, per eV and atom": 0.54, "the perfect crystal's states there": 0.38, "mean and largest size of an atom's moment, μB": [0.01, 0.65], "each cell's net moment and the sum of its atoms' moments' sizes, μB": [[0.9, 1.0], [2.7, 3.5], [4.2, 4.3]]}, "LDA": {"the residual resistivity, in µΩ·cm": 114, "the same from each cell alone, µΩ·cm": [114, 111, 117], "the same from η of 0.2 to 0.6 eV, µΩ·cm": 114, "the same for each spin alone, along the starting moments and against them, as a mean over the cells with spin, µΩ·cm": [230, 230], "the same for the perfect crystal, which should give zero, µΩ·cm": 0.3, "states at the Fermi level, per eV and atom": 0.6, "the perfect crystal's states there": 0.39, "mean and largest size of an atom's moment, μB": [0.0, 0.0], "each cell's net moment and the sum of its atoms' moments' sizes, μB": [[0.0, 0.0], [0.0, 0.0], [0.0, 0.0]]}}, "the methods' range, as % of their mean": 0, "the resistivity over the number of defects for each 100 of all the sites, µΩ·cm": {"PBEsol": 9.7, "r²SCAN": 9.7, "LDA": 9.7}, "the relaxed cells, in PBEsol": {"density, g/cm³": 6.77, "the perfect crystal's density, g/cm³": 6.1, "swelling over the perfect crystal with as many sites, % by volume (unsure by 0.5 points or more)": 6.3, "the largest principal strain of any cell against the perfect crystal, at equal volumes, % (unsure by up to 2 points)": 2.2, "rms move of the atoms from their sites, Å": 0.16, "shortest and typical distance from an atom of the first element to the nearest of the second, Å": {"Nb–Nb": [2.6, 2.87], "Nb–Al": [2.78, 2.86], "Nb–Ni": [2.4, 2.53], "Al–Al": [2.69, 2.82], "Al–Ni": [2.27, 2.45], "Ni–Ni": [2.43, 2.77]}}, "the first cell": {"vectors, Å": [[0.027, -11.674, 5.836], [2.943, -5.838, -11.662], [14.578, 2.877, 2.903]], "atoms, Å": [["Al", 4.5, -10.24, -7.41], ["Al", 4.45, -16.01, -4.34], ["Al", 4.43, -13.09, -4.41], ["Al", 4.43, -10.2, -1.44], ["Al", 4.33, -10.21, 1.37], ["Al", 4.37, -10.19, 4.35], ["Al", 4.43, -7.2, -4.31], ["Al", 4.41, -7.38, -1.38], ["Al", 4.38, -7.37, 1.43], ["Al", 4.38, -7.33, 4.34], ["Al", 4.34, -4.33, -7.33], ["Al", 4.37, -4.46, 1.37], ["Al", 7.33, -10.26, -7.37], ["Al", 4.33, -13.15, 1.4], ["Al", 4.41, -1.49, 1.41], ["Al", 7.35, -15.98, -4.38], ["Al", 7.3, -13.11, -4.39], ["Al", 7.39, -13.08, -1.48], ["Al", 7.37, -10.15, -4.39], ["Al", 7.36, -10.19, -1.45], ["Al", 7.4, -10.28, 1.45], ["Al", 7.41, -7.32, -7.41], ["Al", 7.41, -7.38, -1.35], ["Al", 7.33, -7.38, 1.48], ["Al", 7.27, -7.37, 4.32], ["Al", 7.37, -4.34, -7.42], ["Al", 7.47, -4.56, -1.23], ["Al", 7.34, -4.5, 1.47], ["Al", 7.41, -1.48, -1.41], ["Al", 10.22, -7.31, -7.37], ["Al", 7.35, -10.16, 7.25], ["Al", 10.24, -13.15, -1.47], ["Al", 10.31, -10.2, -4.4], ["Al", 10.28, -10.27, 1.51], ["Al", 10.31, -10.23, 4.38], ["Al", 10.2, -7.27, -4.42], ["Al", 10.25, -7.34, -1.38], ["Al", 10.28, -7.4, 1.51], ["Al", 10.25, -7.4, 4.31], ["Al", 13.2, -13.19, -4.43], ["Al", 10.24, -4.35, -7.4], ["Al", 10.15, -4.45, -4.35], ["Al", 10.3, -4.47, -1.33], ["Al", 10.24, -4.46, 1.51], ["Al", 10.2, -4.49, 4.34], ["Al", 10.3, -1.51, -1.38], ["Al", 10.26, -1.46, 1.48], ["Al", 13.04, -7.26, -7.4], ["Al", 10.19, 1.49, 1.4], ["Al", 13.1, -13.23, -1.33], ["Al", 13.13, -10.23, -1.43], ["Al", 13.16, -10.27, 1.45], ["Al", 13.17, -10.25, 4.38], ["Al", 13.04, -7.27, -4.45], ["Al", 13.02, -7.24, -1.36], ["Al", 13.13, -7.34, 1.5], ["Al", 13.16, -7.36, 4.37], ["Al", 13.12, -7.27, 7.34], ["Al", 13.05, -4.35, -7.28], ["Al", 13.04, -4.42, -4.38], ["Al", 13.12, -4.41, -1.39], ["Al", 13.13, -4.44, 1.54], ["Al", 13.09, -4.41, 4.42], ["Al", 13.09, -1.52, -4.33], ["Al", 13.23, -1.52, -1.41], ["Al", 16.04, -4.39, -7.24], ["Al", 16.08, -13.18, -1.45], ["Al", 15.98, -10.18, 1.32], ["Al", 1.43, -13.06, 1.45], ["Al", 16.05, -7.29, -1.52], ["Al", 1.42, -10.22, -1.47], ["Al", 1.46, -10.23, 1.45], ["Al", 1.5, -10.2, 4.39], ["Al", 15.99, -4.55, -4.48], ["Al", 1.38, -7.43, -1.39], ["Al", 1.5, -7.42, 1.48], ["Al", 4.45, -13.16, -7.29], ["Al", 1.43, -4.38, -1.39], ["Al", 1.53, -4.39, 1.4], ["Al", 1.47, -1.31, -1.4], ["Al", 4.51, -7.22, -10.2], ["Ni", 0.21, -5.91, 2.82], ["Ni", 3.01, -17.45, -5.74], ["Ni", 3.05, -14.64, -5.83], ["Ni", 2.92, -14.54, -2.99], ["Ni", 3.18, -11.59, -5.91], ["Ni", 2.92, -11.56, -2.95], ["Ni", 2.85, -11.64, -0.04], ["Ni", 2.91, -11.61, 2.91], ["Ni", 3.11, -8.73, -8.85], ["Ni", 3.04, -8.78, -5.98], ["Ni", 2.92, -8.78, -2.81], ["Ni", 2.89, -8.83, 0.0], ["Ni", 2.94, -8.8, 2.89], ["Ni", 2.95, -5.85, -8.77], ["Ni", 2.94, -6.06, -6.02], ["Ni", 2.78, -6.1, -2.69], ["Ni", 2.87, -5.99, 0.02], ["Ni", 2.96, -5.92, 2.83], ["Ni", 2.79, -14.36, -0.1], ["Ni", 2.76, -2.67, -2.8], ["Ni", 2.93, -2.84, -0.05], ["Ni", 2.99, 0.06, 0.03], ["Ni", 5.89, -14.58, -5.83], ["Ni", 5.9, -14.56, -2.96], ["Ni", 5.91, -11.66, -5.87], ["Ni", 5.93, -11.62, -2.93], ["Ni", 5.9, -11.62, -0.03], ["Ni", 5.72, -11.53, 2.7], ["Ni", 5.96, -8.8, -8.85], ["Ni", 5.98, -8.78, -5.92], ["Ni", 5.92, -8.69, -2.84], ["Ni", 5.9, -8.79, 0.04], ["Ni", 5.81, -8.81, 2.84], ["Ni", 5.81, -8.75, 5.84], ["Ni", 5.95, -5.78, -8.82], ["Ni", 5.97, -5.74, -6.12], ["Ni", 5.99, -5.91, -2.62], ["Ni", 5.85, -5.94, 0.05], ["Ni", 5.81, -5.93, 2.85], ["Ni", 5.93, -2.91, -6.1], ["Ni", 6.11, -3.2, -2.49], ["Ni", 5.89, -3.07, 0.05], ["Ni", 5.85, -3.02, 2.83], ["Ni", 5.77, 0.08, 0.12], ["Ni", 8.81, -14.54, -2.97], ["Ni", 8.69, -11.68, -5.86], ["Ni", 8.75, -11.64, -2.98], ["Ni", 8.81, -11.69, 0.0], ["Ni", 8.94, -11.66, 3.03], ["Ni", 8.81, -8.75, -5.88], ["Ni", 8.83, -8.71, -2.95], ["Ni", 8.83, -8.81, 0.08], ["Ni", 8.79, -8.83, 2.93], ["Ni", 8.79, -8.77, 5.76], ["Ni", 8.81, -5.79, -8.82], ["Ni", 8.83, -5.79, -6.03], ["Ni", 8.86, -5.9, -2.76], ["Ni", 8.88, -5.97, 0.13], ["Ni", 8.79, -5.96, 2.89], ["Ni", 8.8, -2.98, -6.01], ["Ni", 8.86, -3.09, -2.65], ["Ni", 8.86, -2.98, 0.09], ["Ni", 8.75, -2.99, 2.87], ["Ni", 8.84, 0.0, -0.01], ["Ni", 11.72, -14.58, -2.94], ["Ni", 11.81, -11.81, -5.96], ["Ni", 11.8, -11.83, -2.82], ["Ni", 11.68, -11.73, 0.05], ["Ni", 11.73, -11.73, 2.95], ["Ni", 11.65, -8.71, -5.92], ["Ni", 11.67, -8.63, -2.9], ["Ni", 11.68, -8.8, 0.08], ["Ni", 11.76, -8.81, 2.92], ["Ni", 11.74, -8.78, 5.79], ["Ni", 11.67, -5.77, -8.8], ["Ni", 11.6, -5.81, -5.88], ["Ni", 11.63, -5.85, -2.9], ["Ni", 11.68, -5.88, 0.13], ["Ni", 11.71, -5.92, 2.93], ["Ni", 11.66, -5.98, 5.72], ["Ni", 11.59, -3.01, -5.81], ["Ni", 11.64, -3.03, -2.85], ["Ni", 11.72, -2.97, 0.09], ["Ni", 11.56, -3.04, 2.94], ["Ni", 11.74, -0.02, 0.02], ["Ni", 11.51, 0.16, 2.97], ["Ni", 14.55, -14.61, -2.85], ["Ni", 14.46, -11.92, -2.78], ["Ni", 14.58, -11.74, -0.03], ["Ni", 14.6, -11.66, 2.91], ["Ni", 14.31, -8.7, -6.04], ["Ni", 14.33, -8.53, -2.79], ["Ni", 14.52, -8.7, -0.03], ["Ni", 14.56, -8.77, 2.89], ["Ni", 14.59, -8.73, 5.84], ["Ni", 14.39, -5.82, -5.92], ["Ni", 14.41, -5.87, -2.93], ["Ni", 14.51, -5.89, 0.03], ["Ni", 14.56, -5.94, 2.97], ["Ni", 14.61, -5.93, 5.81], ["Ni", 14.53, -3.0, -5.8], ["Ni", 14.51, -3.06, -2.97], ["Ni", 14.59, -3.05, 0.09], ["Ni", 14.68, -3.12, 3.0], ["Ni", 14.61, 0.04, 0.04], ["Ni", 14.7, 0.15, 3.0], ["Nb", 4.4, -13.09, -1.5], ["Nb", 4.45, -10.11, -4.38], ["Nb", 4.52, -7.3, -7.35], ["Nb", 4.42, -4.35, -4.39], ["Nb", 4.26, -4.46, -1.54], ["Nb", 4.54, -1.42, -1.55], ["Nb", 7.25, -10.3, 4.35], ["Nb", 7.29, -7.14, -4.42], ["Nb", 10.27, -13.08, -4.42], ["Nb", 7.29, -4.36, -4.34], ["Nb", 7.31, -4.47, 4.36], ["Nb", 7.15, -1.63, -4.28], ["Nb", 7.32, -1.47, 1.42], ["Nb", 10.28, -10.25, -1.49], ["Nb", 10.13, -1.57, -4.32], ["Nb", 13.21, -10.22, -4.33], ["Nb", 16.02, -10.19, -4.41], ["Nb", 13.16, -1.5, 1.62], ["Nb", 13.11, -1.49, 4.36], ["Nb", 13.12, 1.5, 1.53], ["Nb", 15.99, -10.17, -1.67], ["Nb", 16.0, -7.41, -4.46], ["Nb", 16.08, -4.48, -1.54], ["Nb", 16.05, -1.53, -4.35], ["Nb", 1.64, -4.39, -4.28]]}, "run_times": ["relaxations with the learned potential PET-MAD, and not DFT, 4 runs (212 atoms): 32 to 66 s each on 4 vCPUs (AMD EPYC).", "PBEsol test for moments, in VASP, 4 runs (212 atoms): 1,815 to 4,054 s each on 32 vCPUs (AMD EPYC).", "PBEsol relaxation, in VASP, 6 runs (212 atoms): 535 to 11,143 s each on 32 vCPUs (AMD EPYC, Intel Xeon).", "single point with optical matrix elements, in VASP, with no result as it ran out of memory, 8 runs: 4,734 to 16,518 s each on 32 vCPUs (AMD EPYC, Intel Xeon).", "r²SCAN single point with optical matrix elements, in VASP, 6 runs (212 atoms): 2,941 to 34,724 s each on 32 vCPUs (AMD EPYC, Intel Xeon).", "PBEsol single point with optical matrix elements, in VASP, 6 runs (212 atoms): 1,692 to 8,924 s each on 32 vCPUs (AMD EPYC, Intel Xeon).", "LDA single point with optical matrix elements, in VASP, 6 runs (212 atoms): 1,559 to 10,887 s each on 32 vCPUs (AMD EPYC, Intel Xeon)."]}